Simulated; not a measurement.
{"film": "amorphous In–Sn–Zn oxide (In:Sn:Zn = 3:1:2)", "defect": "one added H", "series": "Added H atoms in amorphous In–Sn–Zn oxide (In:Sn:Zn = 3:1:2), from site to site", "method": "Plane-wave PAW DFT in our DFT code, at the one k-point (¼, ¼, ¼) and at the film's own fixed lattice. r²SCAN found the structures, with the middle of a smooth cutoff at 330 eV in the searches and then at 540 eV. HSE06, DD-PBE0 and HISS are single points at those structures, at 510 eV. DD-PBE0 has 1/ε∞ = 0.251 of exact exchange, by the film's calculated ε∞, and HISS is a double range-separated hybrid. An even number of electrons was relaxed without spin, and then tested for a lower magnetic state in r²SCAN, but in the hybrids only at saddles with a narrow gap. \"HSE06, relaxed\" is no single point, but has each structure converged again in HSE06. At each charge DFT relaxed starting structures about the site, and for a full shell that stayed there a learned potential proposed more. The lowest form at the site was taken, which needn't be the lowest in the cell. Where hops were searched, it then settled, step by step, into any lower minimum that it reaches with its electrons kept, either over less than 0.2 eV or, if that minimum is no hop away, by a way no higher than its lowest hop. Values are for the settled form unless they say otherwise. H was searched throughout one sphere, of radius 3.5 Å about an O, so its forms lie at different places. At +1 it's a hydroxyl. At −1 it was searched as H⁻ on metal, and separately as a hydroxyl beside two electrons that metals trap within 4.2 Å of the H, and a level takes the lower of those in each method unless it says otherwise. That second search mostly began by drawing two metals together as the O between them made way, or by making room for a lone pair on any Sn, Sb or Ge. It had no learned potential, hops or settling, so how fast its form arises is unknown, and charge 0 wasn't started from it. A formation energy has the Fermi level at the conduction edge, counts O from ½O₂ and H from ½H₂ at rest, and has Kumagai and Oba's correction for a charge's images. A level (q/q′) is the Fermi level at which those charges tie. Levels are counted from the same method's conduction edge in the perfect cell, with its atoms at rest, so a negative one is in the gap and a positive one in the band. That edge is at Γ, from a 2×2×2 mesh. Electrons that spread over more than a quarter of the atoms are the band's, and give no value. Atoms' shares and charges, lengths and harmonic wavenumbers are r²SCAN's. A free energy adds the ideal gas and three modes for each atom that comes or goes, and no other change in the film's vibrations or edges. To see whether the glass itself had relaxed, each full shell's form was undone, with any missing O put back in the best of up to 25 holes. A form one hop away wasn't, and may include such a gain. It's the end of one of the lowest few hops, and others may end lower. A metal counts as bonded to O and to H within 2.65 and 2.45 Å for In, 2.6 and 2.35 Å for Sn and 2.5 and 2.25 Å for Zn. A bond to O is broken or made if it passes that by 0.15 Å on both sides. Coordinates are in Å from the O, the vacant site, the H or the middle of two H.", "film's_making": "The film is modelled by 6 cubic and periodic cells of 145 atoms, with no surface and no hydrogen of their own. They're fully oxidised (In at +3, Sn at +4, Zn at +2), so no cation dopes them, and they have no carriers. A learned potential cooled each from a melt, at 30 K/ps from 1,900 to 700 K, at no pressure. Its cations began mixed at random, and cells so small can't show whether they would separate. r²SCAN relaxed the cells to zero pressure, though a cube keeps a shear stress, mostly of 1 to 2 GPa, and aged them: it put a vacancy (neutral, and +2) or a proton at each O, or a hydride beside each metal atom, relaxed, undid that and relaxed again, and kept forms that were over 0.04 eV lower with no O–O or metal–metal bond. A wider search can still find lower ones. A sputtered or ALD film isn't made so, and its structure may differ.", "known_errors": "A random sample of defects was repeated, across some tens of amorphous oxides of In or Sn with various other cations. At the same structures, 34 r²SCAN levels differed in VASP by 0.03 eV, and 70 formation energies by 0.05 (root mean squares; 2 and 4% of the gap). From each method's conduction edge, 136 levels lay on average 0.53 eV higher in r²SCAN than in the RPA with G₀W₀'s edge, and 0.38 higher in HSE06 (20 and 14% of G₀W₀'s gap). DD-PBE0's and HISS's differed from the RPA's by 2 and 4% of it (root mean squares), though their gaps are 19 and 23% wider. None of those was a one-electron level, or that of a hydroxyl's own search. At 16 sites in ten oxides with other cations than In, Ga and Zn, about 50% more starts were added to r²SCAN's search for a hydroxyl at −1. Fourteen kept their energy within 0.05 eV. One came out 0.09 eV higher, and one 0.74 lower, which lowers its level by about a third of r²SCAN's gap. The following tests are of the same methods in amorphous In–Ga–Zn oxides. At 34 sites r²SCAN's search was repeated with twice the effort and another seed. Of their 60 forms, 49 kept their energy within 0.05 eV. Seven came out lower, by up to 0.4 eV (about 30% of r²SCAN's gap), and four higher, by up to 0.75. Forms in five compositions were relaxed again in cells eight times as large, in r²SCAN at the lower cutoff and with no new search. Some bare vacancies then gave their electrons to the band, and fell by 0.4 to 1.5 eV (30% of r²SCAN's gap or more), so the small cell can hold forms that a film wouldn't. They were all three neutral ones whose filled level lay within 0.3 eV of the conduction edge, three of 13 from there to 0.7, and seven of nine at +1 within 0.6, but none of 13 deeper forms. With electrons kept at the defect, 39 levels moved by 0.05 eV (root mean square; 4% of that gap), and 81 formation energies by 0.06, but 20 others, in which more than five atoms move over 0.5 Å, by 0.18 (15%). Those tests were made before the hydroxyl was searched at −1. With about twice the starts its energy stayed within 0.05 eV at 17 of 24 sites, fell at six, by up to 0.3 eV (about 25% of r²SCAN's gap), and rose at one, by 0.4. A site then also starts from the whole cell's other minima, which lowered about one in eight, by a median of 0.3 eV and up to 1.2. Others may be missed by as much. In cells eight times as large, 20 forms with two electrons trapped beside one H were relaxed again too. Five of the nine whose filled level lay over r²SCAN's conduction edge or within 0.3 eV of it gave them to the band, but none of 11 deeper ones. With their electrons kept, their levels moved by 0.05 eV (root mean square; 3% of r²SCAN's gap). With the hydroxyl, 13 r²SCAN levels differed in VASP by 0.02 eV (2% of the gap), and 11 lay on average 0.57 eV over the RPA's, HSE06's 0.36 over, DD-PBE0's 0.04 under and HISS's 0.06 over (19, 12, 1 and 2% of G₀W₀'s gap). The correction for images puts its whole charge at the H, which by a model of two point charges lowers its level by about 0.02 eV.", "lab_check": "Nothing that this method gives for defects in this film has been checked against measurements. Against six measured amorphous oxides with Sn or Mg, HSE06's gaps were on average 31% too narrow, and HISS's and DD-PBE0's 12 and 15% off (root mean squares). What follows is of the same method in oxides of In, Ga and Zn alone. We found no measured thermodynamic level or formation energy of this defect in an amorphous film, so those and their trends with composition are unchecked. r²SCAN and HSE06 make H a shallow donor in crystalline ZnO, In₂O₃ and β-Ga₂O₃, as H or muonium is observed to be, while DD-PBE0 and HISS put its (+1/−1) level 0.3 eV under β-Ga₂O₃'s conduction edge. In dense amorphous InGaZnO₄ each method makes the lowest H⁺ stabler than the lowest H⁻ up to the conduction edge, in all eight cells, and in HSE06 no neutral atom was stable at any of 58 sites, as measured carriers and muons imply. A hydroxyl beside two trapped electrons, which was searched after that check, is stabler than the cell's lowest H⁺ at the edge in one of them in DD-PBE0 and HISS, and in none in r²SCAN or HSE06. With no bar set, H⁻'s filled level there (at the 50 or so sites where it stood out from the valence band) was on average 27% shallower in HSE06 than a measured state that grows with H but may be OH's, and 3 to 6% deeper in HISS and DD-PBE0. Five of hydrogen's harmonic wavenumbers in crystalline ZnO and In₂O₃ were 5.3% from measured ones in r²SCAN (root mean square, with the stretches' anharmonicity taken out), which just misses our bar of 5%. HSE06's gap of amorphous InGaZnO₄ is 21% under measured ones, and DD-PBE0's and HISS's are 8 to 9% over.", "cell": {"atoms": "In30 Sn10 Zn20 O85", "side_Å": 12.28, "film's_density_g/cm³": 6.55}, "site": "cell 3, site 88, an O that was chosen at random, apart from its cell's others", "cell's_gap_eV": {"r²SCAN": 1.08, "HSE06": 2.13, "DD-PBE0": 2.83, "HISS": 3.05, "HSE06, relaxed": 2.18}, "calculated_static_permittivity_in_the_correction": 14.7, "charges": [{"charge": "+1", "starting_structures": "60, of which 18 went to another place or bonding", "hydrogen_is": "a hydroxyl", "hydrogen": [{"nearest_O_Å": 0.989, "next_O_Å": 1.9, "between_those_O_Å": 2.84, "nearest_O's_metals": "In at 2.15 Å (5 O), In at 2.19 Å (6 O), Zn at 2.37 Å (5 O)", "Bader_charge_e": 0.63}], "from_the_chosen_site_Å": 3.28, "film's_change": {"furthest_move": "O by 0.30 Å"}, "atoms_within_3.5_Å_xyz": "H 0.00 0.00 0.00; O 0.82 0.13 -0.54; O -1.03 -0.27 1.57; O -0.75 2.30 0.29; Zn 1.20 2.25 0.44; In 0.45 0.37 -2.64; In 2.27 -1.51 -0.46; In 0.66 -0.42 2.78; O -2.54 -1.47 -0.23; O 0.71 -3.01 -0.29; In -1.58 1.79 2.13; O 1.77 1.45 2.24; O 2.42 -1.31 1.79; In -1.33 -2.94 -0.99; O -1.56 -0.09 -3.00", "H's_wavenumbers_cm⁻¹": [3294, 1012, 911], "formation_energy_eV": {"r²SCAN": -1.46, "HSE06": -1.32, "DD-PBE0": -1.02, "HISS": -0.99, "HSE06, relaxed": -1.27}, "of_which_the_images'_correction_in_r²SCAN_eV": 0.11, "to_add_for_a_free_energy_eV": {"for its H, against 0.05 bar of H₂": {"100 °C": 0.44}}}, {"charge": "0", "searched_without": "any start from the hydroxyl beside trapped electrons, which with one electron may be a form too, and the lowest", "starting_structures": "2, of which 2 gave electrons to the conduction band", "no_form": "r²SCAN found none here, and the hybrids weren't tried."}, {"charge": "−1", "searched_as": "H⁻ on metal", "starting_structures": "45, of which 15 gave electrons to the conduction band and 9 went to another place or bonding", "hydrogen_is": "H on metal", "hydrogen": [{"nearest_O_Å": 2.336, "its_metals": "In at 1.97 Å (6 O), In at 1.97 Å (5 O), In at 2.22 Å (5 O)", "Bader_charge_e": -0.48}], "from_the_chosen_site_Å": 1.42, "film's_change": {"furthest_move": "O by 1.07 Å", "move_over_0.5_Å": "1 O", "bonds_broken": "1 In–O", "bonds_made": "1 Sn–O and 1 Zn–O"}, "atoms_within_3.5_Å_xyz": "H 0.00 0.00 0.00; In -0.53 1.08 1.55; In 0.96 0.06 -1.72; In -0.60 -2.07 0.52; O 1.67 0.27 1.61; O -0.55 -1.57 -1.65; O -0.88 -0.90 2.27; O -0.07 1.86 -1.87; O -2.36 1.33 0.52; O 2.52 -1.34 -1.30; O 0.59 2.93 1.06; O -2.63 -1.83 0.13; O 1.25 -2.80 0.93; O 2.76 1.34 -1.12; In 2.76 -1.49 1.06; In 2.50 2.09 0.85", "H's_wavenumbers_cm⁻¹": [1418, 860, 716], "highest_filled_Kohn–Sham_level_with_over_8%_on_H,_where_near_or_over_the_valence_edge_eV": {"r²SCAN": -0.79, "HSE06": -1.6, "DD-PBE0": -2.29, "HISS": -2.37, "HSE06, relaxed": -1.68}, "formation_energy_eV": {"r²SCAN": 1.87, "HSE06": 1.68, "DD-PBE0": 1.37, "HISS": 1.27, "HSE06, relaxed": 1.65}, "of_which_the_images'_correction_in_r²SCAN_eV": 0.09, "to_add_for_a_free_energy_eV": {"for its H, against 0.05 bar of H₂": {"100 °C": 0.3, "250 °C": 0.42}}}, {"charge": "−1", "searched_as": "a hydroxyl beside two trapped electrons", "starting_structures": "113, of which 82 gave electrons to the conduction band, 5 trapped their charge elsewhere in the film and 11 went to another place or bonding", "hydrogen_is": "a hydroxyl", "hydrogen": [{"nearest_O_Å": 0.971, "next_O_Å": 2.11, "between_those_O_Å": 2.97, "nearest_O's_metals": "In at 2.21 Å (6 O), In at 2.24 Å (6 O), In at 2.34 Å (5 O)", "Bader_charge_e": 0.56}], "trapped_electrons": {"of_the_highest_filled_level": "Sn with 4 O has 23% (and gains 0.89 e), In with 5 O has 7% (and gains 0.20 e)", "closest_of_those_metals": "Sn–In at 2.87 Å, against 3.43 in the perfect film"}, "from_the_chosen_site_Å": 0.35, "film's_change": {"furthest_move": "O by 3.17 Å", "move_over_0.5_Å": "10 O, 2 In and 1 Sn", "bonds_broken": "8 In–O, 4 Sn–O and 3 Zn–O", "bonds_made": "5 In–O, 4 Sn–O and 3 Zn–O"}, "atoms_within_3.5_Å_xyz": "H 0.00 0.00 0.00; O -0.85 0.15 -0.45; O 1.50 0.82 1.24; O 0.05 -2.50 0.18; In -1.85 -1.85 -0.25; In -0.35 0.07 -2.60; In 1.02 2.48 0.00; O 1.39 1.34 -1.89; In -2.09 1.24 1.20; In 1.85 -1.89 0.90; O -2.29 -0.86 1.60; Sn 0.11 0.54 2.90; O -1.04 2.91 0.23; O 1.11 -1.39 -2.60; O 3.19 -0.75 -0.29; O 1.39 -1.08 2.87; O -1.87 -1.55 -2.44", "H's_wavenumbers_cm⁻¹": [3612, 903, 783], "trapped_electrons'_Kohn–Sham_level_eV": {"r²SCAN": -0.29, "HSE06": -0.92, "DD-PBE0": -1.59, "HISS": -1.53, "HSE06, relaxed": -1.01}, "formation_energy_eV": {"r²SCAN": 1.42, "HSE06": 1.16, "DD-PBE0": 0.85, "HISS": 0.77, "HSE06, relaxed": 1.11}, "of_which_the_images'_correction_in_r²SCAN_eV": 0.15, "relaxed_at_+1,_in_r²SCAN_at_the_lower_cutoff": {"over_the_form_given_at_+1_eV": 2.55, "film's_furthest_atom_from_its_first_place_Å": 3.19}}], "level_(+1/−1)_from_the_conduction_edge_eV": {"r²SCAN": 1.44, "HSE06": 1.24, "DD-PBE0": 0.94, "HISS": 0.88, "HSE06, relaxed": 1.19}, "that_level_with_each_form_at_−1_eV": {"searched as H⁻ on metal": {"r²SCAN": 1.67, "HSE06": 1.5, "DD-PBE0": 1.2, "HISS": 1.13, "HSE06, relaxed": 1.46}, "searched as a hydroxyl beside two trapped electrons": {"r²SCAN": 1.44, "HSE06": 1.24, "DD-PBE0": 0.94, "HISS": 0.88, "HSE06, relaxed": 1.19}}, "stable_charge_at_the_conduction_edge,_before_any_hop": {"r²SCAN": "+1", "HSE06": "+1", "DD-PBE0": "+1", "HISS": "+1", "HSE06, relaxed": "+1"}, "those_methods_agree_on_it": true, "notes": ["In the second form at −1, in r²SCAN, the highest filled level lies over the conduction edge or within 0.3 eV of it, so in a larger cell the band may take its electrons.", "In the second form at −1, the film doesn't go back once the defect is undone, but in r²SCAN stays 2.47 eV over where it began."], "note_on_the_runs": "A run of rough relaxations has up to four, with the time of all and the steps of the longest.", "run_times": ["rough r²SCAN relaxations of a search, in our DFT code, 64 runs (145 to 146 atoms): 52 to 2,290 s each on 4 vCPUs (AMD EPYC, Intel Xeon).", "relaxations with a learned potential, and not DFT, 2 runs (146 atoms): 7 to 8 s each on one shared H100.", "r²SCAN relaxation and single point, in our DFT code, 5 runs (145 to 146 atoms): 121 to 654 s each on 8 vCPUs (AMD EPYC, Intel Xeon).", "single points in HSE06, DD-PBE0, HISS, with the search for lower states, in our DFT code, 3 runs (145 to 146 atoms): 39 to 50 s each on one H100.", "HSE06 relaxation and single point, in our DFT code, 3 runs (145 to 146 atoms): 22 to 28 s each on one H100.", "r²SCAN force constants by finite differences, in our DFT code, 3 runs (146 atoms): 160 to 331 s each on 8 vCPUs (AMD EPYC).", "the molecule H₂ in each method, in our DFT code (2 atoms): 128 s on 8 vCPUs (AMD EPYC).", "single points in HSE06, DD-PBE0, HISS, with the search for lower states, in our DFT code (146 atoms): 944 s on 16 vCPUs (AMD EPYC).", "HSE06 relaxation and single point, in our DFT code (146 atoms): 575 s on 16 vCPUs (AMD EPYC).", "single points in r²SCAN, HSE06, DD-PBE0, HISS, with the search for lower states, in our DFT code (145 atoms): 116 s on one H100.", "single points in HSE06, with the search for lower states, in our DFT code (145 atoms): 33 s on one H100."]}